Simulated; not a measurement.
{"formula": "RbPt(PO4)2", "space_group": "P-3", "property": "magnetic ground state among collinear orders", "method": {"name": "r²SCAN", "program": "dft", "known_error": "On oxides and halides that come out as metals without a U in our tests, it told rightly whether a magnet has a net moment or is an antiferromagnet in 25 of 44, and gave moments to 32 of 38 that have no magnetic order. Its competing phases and elements may have used any of our builds. Put on one zero, their energies agreed within 0.13 meV per atom in nine of ten, but about one magnetic run in fifty ended in another state."}, "notes": ["The moments are spins alone, and a site's is that within a sphere whose radius is about 0.4 of its atom's shortest bond.", "A label such as O1 counts that element's sites, in the structure's order.", "The values with spin–orbit coupling rest on a further run, with no atom moved and the spins started along c. All the others leave it out.", "Without a U, r²SCAN can turn an insulating oxide or halide with moments into a metal.", "r²SCAN can give a metal moments that are too large, or that the real one lacks, and can choose the wrong order."], "caution": "Some of these results are doubtful; see the notes after them.", "values": {"magnetic_order": "ferromagnetic", "kind_of_order_is_decided_in_this_method": false, "net_moment_μB_per_formula_unit": 1.0, "magnetisation_T": 0.067, "site_moments_μB": {"Pt": 0.23, "O1": 0.07, "O2": 0.07}, "spin_polarisation_at_fermi_level_percent": -67, "whole_band_gap_of_the_insulating_spin_eV": 2.91, "with_spin_orbit": {"sizes_of_spin_moments_μB": {"Pt": 0.15}, "net_spin_moment_μB_per_formula_unit": 0.64}, "without_it_on_the_same_k_points": {"sizes_of_spin_moments_μB": {"Pt": 0.24}, "net_spin_moment_μB_per_formula_unit": 1.0}, "list_of_orders": [{"order": "spins opposed in none of the Pt–Pt pairs at 4.76 Å and all at 8.76 Å", "energy_meV_per_magnetic_atom": -0.1}, {"order": "parallel spins", "energy_meV_per_magnetic_atom": 0}, {"order": "spins opposed in 2/3 of the Pt–Pt pairs at 4.76 Å and none at 8.76 Å", "energy_meV_per_magnetic_atom": 1.3}, {"order": "spins opposed in 2/3 of the Pt–Pt pairs at 4.76 Å and all at 8.76 Å", "energy_meV_per_magnetic_atom": 1.4}]}, "structure": {"cell": {"a": 4.762, "c": 8.756}, "sites": [["Rb", "1a", 0, 0, 0], ["Pt", "1b", 0, 0, 0.5], ["P", "2d", "1/3", "2/3", 0.3059], ["O", "2d", "1/3", "2/3", 0.1356], ["O", "6g", 0.0366, 0.3488, 0.3668]], "relaxed_in": "r²SCAN", "starting_structure": "a calculated one from the Alexandria database"}, "ground_state": {"method": "r²SCAN", "program": "dft", "energy_above_hull_meV_per_atom": 45}, "notes_on_the_results": {"notes": ["By their coarse meshes of k-points, the list's energies can be several meV off.", "The polarisation is averaged over about 0.1 eV, and is negative since it favours the minority spin.", "The magnetic order is undecided, since the lowest states are too close to rank with confidence. One of them has opposed spins and no net moment, and the values are for another.", "This is the lowest state found from seven collinear starts. The list's distances and energies, per Pt, are from rougher runs with fewer k-points, on the structure relaxed from parallel spins. The differences below zero are too small for those runs to tell, and the lowest had no final run. The list leaves out the state without moments, which lies at +37.", "The ground state's Fermi level lies about 0.3 eV below a gap of about 2.5 eV, with 1 hole between them for every 12 atoms. It is a half-metal, with its gap in the majority spin. The polarisation's average reaches an edge of that gap, so the polarisation isn't a half-metal's 100% in the other spin, and the crystal may only be near one.", "Spin–orbit coupling takes the ground state's density of states at the Fermi level from 0.26 to 0.18 per eV per atom."]}}